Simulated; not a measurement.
{"formula": "Sc6TeO12", "space_group": "R-3", "property": "point defect", "of": {"defect": "Cr on Sc's site"}, "method": {"name": "r²SCAN supercell at one k-point, searched from several starting structures in PBEsol, corrected for its size, and set against HSE06's band edges", "program": "VASP 6.6.1, with our DFT code for the band edges and the permittivity, and pydefect 0.10.1 for the correction", "known_error": "Twenty-nine levels of Ti to Cu, nearly all in tetrahedral semiconductors, were 0.2 eV from measured ones on average, but both in gaps of over 3.5 eV were 0.8 too high; formation energies were 0.5 eV off for Schottky and Frenkel pairs, nearly all in halides, and a like calculation of neutral oxygen vacancies was 0.8 eV off."}, "notes": ["Charges from +3 to −3 were calculated, in a supercell of 114 atoms whose images lie 11.1 Å apart. There, at one mean-value k-point, away from Γ, VASP relaxed 50 defect structures with PBEsol, and then, with r²SCAN, the best at each charge that the defect held. A relaxation stops, often at its first step in the second functional, once it is predicted to gain under 4 meV more in the first or 8 meV in the second, and that gain is counted. One that runs out of steps may have up to 50 meV left. The size correction (after Kumagai and Oba) uses a static permittivity of 17.1 to 18.2 by axis.", "Only the nearest neighbours are listed, so longer bonds may be left out.", "The remaining notes are on the crystal's structure and ground state.", "The gap in r²SCAN is typically 20 to 30% too narrow, by our tests."], "caution": "Some of these results are doubtful; see the notes after them.", "values": {"stable_charges": null, "transition_levels": null, "formation_energy_with_fermi_level_at_valence_band_top_eV": null, "formation_energy_with_fermi_level_in_mid_gap_eV": null}, "structure": {"cell": {"a": 9.253, "c": 8.734}, "sites": [["Sc", "18f", 0.0342, 0.2491, 0.64], ["Te", "3a", 0, 0, 0], ["O", "18f", 0.0252, 0.2182, 0.3959], ["O", "18f", 0.0286, 0.1881, 0.8821]], "relaxed_in": "r²SCAN", "starting_structure": "a calculated one from the Materials Cloud three-dimensional crystals database, as copied in the data set Massive Atomic Diversity"}, "ground_state": {"method": "r²SCAN", "program": "our DFT code", "energy_above_hull_meV_per_atom": 0, "magnetic_order": "none"}, "notes_on_the_results": {"notes": ["The band edges are HSE06's, by our DFT code, 5.4 eV apart. Aligned by the mean electrostatic potential, HSE06's valence-band top lies 0.71 eV below r²SCAN's, and its conduction-band bottom 0.44 eV above r²SCAN's, whose gap is 4.26 eV with the supercell's settings. These values leave out spin–orbit coupling, which hardly changes the ground state's gap. Unless it is said below, a deep level stays put while those edges move, so its depth changes by that edge's shift.", "The defect's levels aren't settled, since at a charge of −3 a run didn't finish or didn't settle.", "The study goes on without counting those runs of the defect, so none of the numbers below is settled. As the Fermi level rises through the gap, the defect's charge goes from +3 to +2, then +1, then 0, then −3. (+3/+2) lies 0.61 eV above the valence-band top and 4.80 eV below the conduction-band bottom. (+2/+1) lies 1.33 eV above the valence-band top and 4.07 eV below the conduction-band bottom. (+1/0) lies 2.09 eV above the valence-band top and 3.31 eV below the conduction-band bottom. (0/−3) lies 4.12 eV above the valence-band top and 1.29 eV below the conduction-band bottom. It takes more than one electron at once (negative U), and there the charge −1 lies 0.27 eV higher and −2 lies 0.63 eV higher.", "At a charge of +3, it has 6 O at 1.68 to 2.20 Å, where Sc had 6 O at 2.04 to 2.22 Å, and lies 0.3 Å off the site. At a charge of +2, with one unpaired electron and 83% of the atoms' spin on one Cr, it has 6 O at 1.71 to 2.27 Å, where Sc had 6 O at 2.04 to 2.22 Å, and lies 0.3 Å off the site. At a charge of +1, with two unpaired electrons and 93% of the atoms' spin on one Cr, it has 6 O at 1.82 to 2.23 Å, where Sc had 6 O at 2.04 to 2.22 Å. At a charge of 0, with three unpaired electrons and 97% of the atoms' spin on one Cr, it has 6 O at 1.95 to 2.26 Å, where Sc had 6 O at 2.04 to 2.22 Å. At a charge of −3, with two unpaired electrons and 74% of the atoms' spin on one Cr, it has 6 O at 1.95 to 2.14 Å, where Sc had 6 O at 2.04 to 2.22 Å.", "Formation energy, not settled: 0.58 eV with the Fermi level in mid-gap (−3.45 eV at the valence-band top and −3.28 eV at the conduction-band bottom), under the conditions of growth that favour the defect most, with chemical potentials, counted from the elements at 0 K, of −4.44 eV for Cr and −8.10 eV for Sc, in equilibrium with solid Cr₂O₃ from the Materials Project and solid Cr₂TeO₆. Where the energy is below zero, the defect would form until it had moved the Fermi level.", "At a charge of +1 the defect can capture an electron from the conduction-band bottom, which frees 3.31 eV. Its luminescence isn't settled, since its levels aren't, so these numbers are only for information. The atoms then move, by 1.8 amu^½ Å in mass-weighted distance, and give 1.06 eV to phonons, so the emission peaks at 2.25 eV. Of that relaxation, 0.31 eV is the correction for the cell's size, mostly for the ions' polarisation beyond it. The motion and its forces are only those within the cell. By the forces that set off that motion, the phonons' mean energy is 75 meV, and so the Huang–Rhys factor is 14. That makes the band 0.67 eV wide at half its height in the cold, and 0.70 eV at 300 K. The two states' parabolas cross 1.2 eV up, which is the classical barrier to capture without light. Any error in HSE06's gap passes into these energies.", "At a charge of +1, −1 and −3 at least one starting structure didn't settle, or rearranged the whole cell, and is left out. Where Cr has a partly filled d or f shell, its levels are less sure, since r²SCAN misplaces such a shell. The spin isn't settled, since with four unpaired electrons the charge of −3 lies only about 0.04 eV higher than with two."]}, "run_times": {"this_property": ["Our DFT code, HSE06 single point with band energies (19 atoms, 3×3×3 k-mesh, bands at 5 k-points): 76 s on 16 vCPUs (AMD EPYC).", "Our DFT code, r²SCAN single point with band energies (19 atoms, 100 k-points, bands at 4 k-points): 11 s on 4 vCPUs (AMD EPYC).", "Our DFT code, r²SCAN DFPT Γ-point phonons, permittivity and Born charges with their ground state (19 atoms, 54 k-points, further k-points of its own for the field's response): 33 s on 16 vCPUs (AMD EPYC).", "pydefect, finite-size charge corrections, 44 runs: 2 to 4 s each on 4 vCPUs, summing to 2.0 min.", "Its runs, timed or not, include those on the perfect crystal, and any on an element, but not those behind its hull of competing phases."]}}